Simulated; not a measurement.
{"formula": "LaRhO3", "space_group": "Pnma", "property": "the band gap in LAK, TASK, mTASK or HLE17, semilocal stand-ins for a hybrid", "method": {"name": "a meta-GGA made for gaps, starting from the crystal as relaxed in r²SCAN", "program": "VASP 6.6.1", "settings": {"functional": "mTASK"}, "run_in": "mTASK", "in_general": "Each meta-GGA is self-consistent on the ground state's structure and magnetic order, without spin–orbit coupling. Against measured gaps, our mean signed errors for s–p semiconductors and for insulators over 4.5 eV were: TASK +0.1 and −0.5 eV, mTASK +0.4 and +0.5, LAK −0.2 and −2.4, HLE17 −0.3 and −1.7, and r²SCAN −0.6 and −2.5. All were low for oxides with empty d shells, and TASK averaged −0.7 in oxides and fluorides. VASP gives the levels, and our own scripts find the band edges. Any check in GPAW calls Libxc through a wrapper of our own for LAK and HLE17, and makes some of its PAW files afresh."}, "values": {"band_gap_in_mTASK_in_eV": 0.97, "excess_of_the_least_direct_gap_over_the_band_gap_in_mTASK_in_eV": 0}, "structure": {"cell": {"a": 5.751, "b": 7.904, "c": 5.516}, "sites": [["La", "4c", 0.0616, 0.25, 0.4843], ["Rh", "4a", 0, 0, 0], ["O", "4c", 0.4759, 0.25, 0.5966], ["O", "8d", 0.2004, 0.5493, 0.6951]], "relaxed_in": "r²SCAN", "starting_structure": "a measured one from the Crystallography Open Database"}, "notes_on_the_results": {"notes": ["Band gap in mTASK, by VASP, on the structure that r²SCAN gave: 0.97 eV, direct, at Γ.", "Band gap in r²SCAN itself, by our DFT code in the ground state: 0.84 eV, direct, at Γ."]}, "run_times": {"this_calculation": ["VASP, mTASK ground state and band-edge search (20 atoms, 72 k-points): 20 min on 16 vCPUs (Intel Xeon)."]}}